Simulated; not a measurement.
{"material": "amorphous Hf₇₄Ta₂₆ oxide", "family": "amorphous high-κ oxides", "design": {"base": "Hf", "second": "Ta", "second_percent": 26, "third": null, "third_percent": 0, "fourth": null, "fourth_percent": 0, "nitrogen": 0}, "nominal_atomic_percent": {"Hf": 23.64, "O": 68.05, "Ta": 8.31}, "method": "One cell of this glass, which learned potentials quenched from the melt and DFT then relaxed. One cell's values scatter about the glass's. Springs kept the hot anions from pairing. So fast a quench leaves more disorder than a real glass has, and the composition may really crystallise or unmix. VASP then calculated the cells in r²SCAN+rVV10 at one k-point, without spin. A cell counts as relaxed if no force is over 0.15 eV/Å. A learned potential proposes how the ions follow a strain or a field, and directions in which it slides are pinned. That can leave one cell's modulus a fifth too high. The moduli are Voigt's averages, an upper bound. Neighbours are counted within 1.32 times the cation's usual distance to its three nearest anions, and their means are over the cations. The mean bond length averages each kind of bond's median. The formation energy is from the elements' crystals and molecules, whose runs had their own cutoff and k-meshes, with no correction. The electrons' responses are plain r²SCAN's. The spectrum is of independent electrons on a finer mesh, with the empty bands raised by HSE06's shift. Tauc's line is fitted where α is 30,000 to 200,000 per cm, and no gap is given where it ends well below the cells' lowest transitions. The index is at 633 nm, from ε∞ in a finite field, with that spectrum's dispersion.", "check_against_measurements": {"summary": "Against measurements on dense films and bulk glasses of oxides and oxynitrides, this method's mean error, and its root-mean-square error in a change, were: density 1% low and 5% (45 cases); Young's modulus 18% low and 21% (29 cases); index 1% high and 3% (34 cases); dielectric constant κ 3% low and 37% (76 cases); Tauc gap 13% low and 23% (31 cases, and 1 with no value). Over amorphous materials of all sorts, they were 1% high and 2% for 50 bond lengths, and 1% high and 13% for 53 coordination numbers. No formation energy or thermal conductivity was compared.", "properties": {"density": {"bar": "met", "least_change_taken_as_resolved": "12%"}, "Young's modulus": {"bar": "missed, with an error in a change of 21% (23% among films), against a bar of 11% and 64% for predicting no change", "least_change_taken_as_resolved": "26%"}, "refractive index": {"bar": "missed, with an error in a change of 4.1% among films, against a bar of 3.5% and 19% for predicting no change", "least_change_taken_as_resolved": "7%"}, "dielectric constant κ": {"bar": "missed, with an error in a change of 37% (45% among films), against a bar of 15% and 90% for predicting no change", "least_change_taken_as_resolved": "57%"}, "Tauc gap": {"bar": "missed, with an error in a change of 23%, against a bar of 9% and 39% for predicting no change", "least_change_taken_as_resolved": "26%"}, "mean bond length": {"bar": "missed, with an error in a change of 2.7% among films, against a bar of 2% and 22% for predicting no change", "least_change_taken_as_resolved": "4%"}, "mean coordination number": {"bar": "missed, with an error in a change of 13% (15% among films), against a bar of 10% and 69% for predicting no change", "least_change_taken_as_resolved": "17%"}}}, "atoms_in_the_cell": {"Hf": 23, "O": 66, "Ta": 8}, "density_g_per_cm3": 9.197, "youngs_modulus_gpa": 132.744, "mean_coordination": 6.484, "mean_bond_length_angstrom": 2.077, "formation_energy_ev_per_atom": -3.553, "static_dielectric_constant": 17.951, "refractive_index": 2.115, "tauc_gap_ev": 5.026, "bulk_modulus_gpa": 119.116, "shear_modulus_gpa": 50.501, "electronic_dielectric_constant": 4.334, "hse06_gap_between_levels_at_gamma_ev": 5.256, "failures": [], "structure_from_the_learned_potential": {"cubic_cell_side_angstrom": 10.644, "positions_angstrom": {"Hf": [[2.692, 0.096, 9.653], [5.824, 6.2, 1.765], [1.972, 2.941, 8.448], [5.275, 9.322, 6.706], [9.187, 5.622, 3.938], [8.956, 5.704, 0.835], [7.144, 8.786, 4.066], [2.159, 0.305, 2.216], [5.472, 1.088, 9.201], [0.666, 2.959, 1.065], [1.511, 4.458, 5.681], [10.028, 0.248, 9.144], [7.837, 10.319, 0.843], [8.199, 2.98, 9.517], [9.769, 5.501, 7.982], [7.726, 3.047, 2.326], [9.92, 10.487, 3.112], [3.906, 3.831, 2.913], [2.856, 5.622, 0.24], [2.027, 7.787, 7.647], [9.42, 8.281, 6.237], [5.079, 0.796, 3.645], [1.101, 7.276, 3.328]], "O": [[3.636, 1.963, 9.128], [3.25, 4.475, 4.681], [1.669, 9.625, 6.798], [7.139, 1.303, 10.411], [1.642, 2.327, 6.128], [0.755, 9.167, 2.257], [7.444, 9.031, 6.439], [8.252, 4.085, 7.737], [5.822, 8.077, 8.297], [9.947, 2.109, 10.236], [7.625, 5.492, 2.475], [0.139, 7.189, 7.317], [8.47, 9.175, 2.452], [8.324, 9.554, 9.455], [9.719, 3.987, 1.905], [6.315, 10.503, 4.966], [9.899, 6.68, 2.384], [2.41, 6.117, 6.375], [0.424, 1.47, 2.447], [6.374, 0.25, 7.63], [3.777, 7.952, 6.666], [4.044, 10.151, 8.303], [3.891, 0.285, 5.507], [9.634, 10.052, 7.229], [6.072, 3.066, 8.72], [0.786, 4.371, 7.635], [0.657, 5.403, 4.099], [8.851, 10.08, 4.791], [5.939, 8.051, 2.534], [1.259, 0.032, 4.215], [1.974, 1.369, 0.513], [3.324, 1.822, 3.116], [2.162, 4.161, 1.914], [7.003, 2.138, 6.004], [4.174, 5.442, 9.251], [2.006, 7.129, 9.573], [5.51, 7.918, 5.061], [8.218, 3.777, 4.189], [8.262, 7.19, 4.783], [1.632, 6.9, 1.325], [6.371, 9.054, 0.143], [3.853, 9.925, 2.874], [8.384, 7.03, 7.947], [6.156, 10.513, 2.221], [5.796, 2.662, 3.008], [0.095, 8.164, 4.756], [1.01, 9.398, 9.294], [1.712, 4.033, 10.117], [2.979, 7.279, 3.941], [9.685, 4.92, 5.904], [9.998, 10.139, 0.478], [8.617, 1.456, 8.097], [8.485, 1.197, 2.297], [9.916, 7.307, 10.462], [4.539, 0.186, 0.161], [4.527, 4.745, 1.165], [5.398, 5.469, 6.504], [4.318, 7.329, 0.773], [2.645, 9.43, 0.657], [9.529, 4.701, 9.804], [7.211, 6.565, 0.032], [1.185, 1.111, 8.506], [3.423, 3.689, 7.218], [7.469, 3.874, 0.54], [9.544, 1.727, 5.72], [5.076, 5.6, 3.56]], "Ta": [[4.738, 9.162, 1.262], [8.513, 3.196, 5.992], [2.06, 0.479, 5.807], [7.996, 0.358, 6.47], [0.745, 8.345, 0.293], [4.145, 6.502, 5.188], [7.32, 7.939, 9.281], [4.925, 4.426, 7.949]]}}, "structure_relaxed_by_dft": {"cubic_cell_side_angstrom": 10.607, "positions_angstrom": {"Hf": [[2.712, 0.066, 9.612], [5.801, 6.118, 1.702], [1.975, 2.922, 8.395], [5.262, 9.249, 6.724], [9.112, 5.605, 3.918], [8.921, 5.683, 0.823], [7.064, 8.794, 3.998], [2.157, 0.298, 2.2], [5.494, 1.115, 9.263], [0.67, 2.929, 1.073], [1.49, 4.464, 5.665], [10.031, 0.242, 9.06], [7.884, 10.291, 0.891], [8.204, 2.99, 9.49], [9.735, 5.492, 7.923], [7.698, 2.991, 2.291], [9.944, 10.378, 3.241], [3.885, 3.806, 2.891], [2.817, 5.595, 0.236], [2.039, 7.727, 7.612], [9.401, 8.307, 6.169], [5.035, 0.8, 3.69], [1.073, 7.305, 3.297]], "O": [[3.64, 1.926, 9.095], [3.227, 4.461, 4.662], [1.62, 9.453, 6.665], [7.146, 1.354, 10.486], [1.587, 2.405, 6.097], [0.802, 9.164, 2.219], [7.43, 9.007, 6.522], [8.209, 4.077, 7.71], [5.816, 8.023, 8.312], [9.985, 2.097, 10.13], [7.589, 5.46, 2.465], [0.162, 7.135, 7.134], [8.518, 9.116, 2.444], [8.306, 9.593, 9.411], [9.675, 3.948, 1.888], [6.199, 10.422, 5.04], [9.853, 6.652, 2.372], [2.456, 6.06, 6.386], [0.417, 1.424, 2.429], [6.293, 0.257, 7.662], [3.793, 7.882, 6.638], [3.993, 10.007, 8.285], [3.805, 0.37, 5.545], [9.627, 10.056, 7.167], [6.077, 3.054, 8.747], [0.816, 4.414, 7.641], [0.617, 5.5, 4.145], [8.666, 10.123, 4.783], [5.93, 7.963, 2.486], [1.291, 0.122, 4.245], [1.947, 1.345, 0.476], [3.317, 1.81, 3.065], [2.118, 4.159, 1.936], [6.922, 2.119, 5.977], [4.134, 5.439, 9.194], [1.923, 7.064, 9.548], [5.522, 7.867, 5.035], [8.182, 3.73, 4.148], [8.251, 7.212, 4.746], [1.611, 6.879, 1.338], [6.385, 9.069, 0.164], [3.845, 9.88, 2.884], [8.408, 7.05, 7.925], [6.191, 10.401, 2.348], [5.78, 2.63, 3.006], [10.592, 8.441, 4.545], [1.041, 9.348, 9.201], [1.72, 3.989, 10.088], [2.933, 7.282, 3.964], [9.631, 4.871, 5.875], [10.038, 10.069, 0.404], [8.547, 1.447, 8.1], [8.491, 1.164, 2.33], [9.832, 7.31, 10.41], [4.534, 0.205, 0.227], [4.492, 4.671, 1.122], [5.401, 5.417, 6.453], [4.295, 7.279, 0.748], [2.668, 9.358, 0.636], [9.517, 4.693, 9.757], [7.182, 6.555, 0.023], [1.263, 1.034, 8.275], [3.444, 3.643, 7.199], [7.45, 3.91, 0.529], [9.51, 1.717, 5.737], [5.033, 5.568, 3.505]], "Ta": [[4.731, 9.1, 1.277], [8.457, 3.177, 5.957], [1.988, 0.502, 5.91], [7.901, 0.365, 6.49], [0.733, 8.333, 0.262], [4.134, 6.456, 5.16], [7.344, 7.944, 9.263], [4.937, 4.407, 7.927]]}}, "run_times": ["melt and quench on the learned potential PET-MAD-S 1.6 (with VASP's single points, to correct its pressure), 6 runs (97 to 100 atoms): 5,917 to 8,952 s each on 4 vCPUs (AMD EPYC).", "r²SCAN+rVV10 relaxation in VASP, 6 runs (97 to 100 atoms): 702 to 1,404 s each on 16 vCPUs (AMD EPYC).", "r²SCAN response to a field in VASP, 4 runs (97 to 100 atoms): 1,776 to 2,382 s each on 16 vCPUs (AMD EPYC).", "r²SCAN+rVV10 force constants in VASP, 4 runs (97 to 100 atoms): 488 to 870 s each on 16 vCPUs (AMD EPYC, Intel Xeon).", "r²SCAN+rVV10 elastic constants in VASP, with no result: 1,499 s on 16 vCPUs (AMD EPYC).", "HSE06 levels in VASP, 4 runs (97 to 100 atoms): 147 to 375 s each on 16 vCPUs (AMD EPYC, Intel Xeon).", "r²SCAN optical spectrum in VASP, 4 runs (97 to 100 atoms): 461 to 1,056 s each on 16 vCPUs (AMD EPYC, Intel Xeon).", "r²SCAN+rVV10 elastic constants in VASP, 5 runs (97 atoms): 757 to 1,805 s each on 16 vCPUs (AMD EPYC, Intel Xeon)."]}